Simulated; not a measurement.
{"formula": "YScIn2O6", "space_group": "R3", "property": "Seebeck coefficient against doping and temperature", "of": {"carriers": "holes"}, "method": {"name": "Boltzmann equation at a constant relaxation time, on r²SCAN's bands with spin–orbit coupling", "program": "The DFT code and BoltzTraP2 26.3.1", "known_error": "In our only tests with gaps over 1 eV in r²SCAN, on three oxides and TiCoSb, whose gaps reach 2.2 eV, it fell short of all 14 measured coefficients, typically by a third."}, "notes": ["BoltzTraP2 interpolated the bands from 211 k-points that symmetry leaves distinct, and misses further points near the edges by about 1 meV.", "Each mass is that of one parabolic band with as many holes and the same conductivity or Seebeck coefficient.", "The values without an axis are for grains of all orientations side by side.", "While one sign of carrier conducts, the coefficient depends on how the relaxation time changes with energy, and not on its length. The second set of values has scattering in proportion to the density of states, which in doped crystals missed measurements by more, nearly always falling short, and sometimes had the wrong sign.", "Doping only moves the Fermi level in the static crystal's bands, which is crude at 10²¹ per cm³. Phonon drag and polarons are left out, and whether the crystal can be so doped or so heated isn't calculated.", "The remaining notes are on the crystal's structure and ground state.", "The gap in r²SCAN is typically 20 to 30% too narrow, by our tests."], "caution": "Some of these results are doubtful; see the notes after them.", "values": {"net_doping_per_cm3": [1e+18, 1e+19, 1e+20, 1e+21], "seebeck_coefficient_microvolt_per_K": {"300 K": [786, 588, 390, 194], "600 K": [847, 649, 450, 253], "900 K": [884, 686, 488, 290]}, "seebeck_coefficient_with_scattering_by_density_of_states_microvolt_per_K": {"300 K": [745, 547, 349, 156], "600 K": [816, 617, 419, 222], "900 K": [860, 661, 463, 266]}, "seebeck_coefficient_by_axis_microvolt_per_K": {"a": {"300 K": [788, 590, 391, 194], "600 K": [842, 643, 445, 246], "900 K": [875, 677, 478, 280]}, "c": {"300 K": [782, 583, 385, 192], "600 K": [861, 663, 465, 269], "900 K": [904, 706, 508, 311]}}, "conductivity_over_relaxation_time_1e18_per_ohm_m_s": {"300 K": [0.0085, 0.085, 0.84, 8.0], "600 K": [0.0057, 0.057, 0.56, 5.4], "900 K": [0.0042, 0.042, 0.42, 4.0]}, "conductivity_over_relaxation_time_by_axis_1e18_per_ohm_m_s": {"a": {"300 K": [0.0092, 0.092, 0.92, 8.8], "600 K": [0.0061, 0.061, 0.61, 5.8], "900 K": [0.0043, 0.043, 0.43, 4.1]}, "c": {"300 K": [0.0069, 0.069, 0.69, 6.4], "600 K": [0.0048, 0.048, 0.48, 4.6], "900 K": [0.0039, 0.039, 0.38, 3.7]}}, "fermi_level_below_the_valence_band_top_eV": {"300 K": [-0.18, -0.12, -0.06, 0.01], "600 K": [-0.42, -0.3, -0.18, -0.05], "900 K": [-0.67, -0.49, -0.31, -0.13]}, "conductivity_mass_in_electron_masses": {"300 K": [3.3, 3.3, 3.3, 3.5], "600 K": [5.0, 5.0, 5.0, 5.2], "900 K": [6.7, 6.7, 6.8, 7.0]}, "seebeck_mass_in_electron_masses": {"300 K": [9.7, 9.7, 9.6, 9.1], "600 K": [7.7, 7.7, 7.7, 7.5], "900 K": [6.9, 6.9, 6.9, 6.7]}, "highest_power_factor_over_relaxation_time_1e10_W_per_m_K2_s": {"300 K": 30, "600 K": 34, "900 K": 34}, "doping_at_that_power_factor_per_cm3": {"300 K": 1e+21, "600 K": 1e+21, "900 K": 1e+21}, "seebeck_coefficient_at_that_power_factor_microvolt_per_K": {"300 K": 194, "600 K": 253, "900 K": 290}, "gap_of_these_bands_eV": 3.37}, "structure": {"cell": {"a": 5.528, "c": 14.673}, "sites": [["Y", "3a", 0, 0, 0], ["Sc", "3a", 0, 0, 0.493], ["In", "3a", 0, 0, 0.281], ["In", "3a", 0, 0, 0.7845], ["O", "9b", 0.0136, 0.7191, 0.391], ["O", "9b", 0.0309, 0.3575, 0.5541]], "relaxed_in": "r²SCAN", "starting_structure": "a calculated one from the Alexandria database"}, "ground_state": {"method": "r²SCAN", "program": "dft", "energy_above_hull_meV_per_atom": 58, "magnetic_order": "none"}, "notes_on_the_results": {"notes": ["The bands have a gap of 3.37 eV, against a gap of 3.38 eV without spin–orbit coupling.", "Within 0.3 eV of their top, the valence bands have maxima at a point near k = (0.61, −0.24, 0.06) (2 valleys, in one spin–orbit branch), at a point near k = (0.32, 0.3, 0.1) (6 valleys, in one spin–orbit branch, 0.01 eV lower), at Γ (one valley, shared by 2 bands, 0.06 eV lower), at the zone-boundary point k = (0.5, 0, 0.5) (3 valleys, 0.19 eV lower) and further off at other points. Here k is in the reciprocal axes of the conventional cell. Valleys with a barrier of under 15 meV between them count as one. Where the coupling parts the spins, a valley that is named for a point may lie beside it.", "The highest power factor is sought among the dopings of 10¹⁷ to 10²¹ per cm³ that give the coefficient the carriers' own sign, and leave the Fermi level within 0.5 eV of the gap. At 300, 600 and 900 K it is still rising at one of those limits."]}, "run_times": {"this_property": ["r²SCAN+SOC single point with band energies, 3 runs (10 atoms, 4×4×4 k-mesh): from 18 s (bands at 28 k-points) to 29 s (bands at 163 k-points) on 16 vCPUs (Intel Xeon), summing to 66 s.", "BoltzTraP2, band interpolation and Boltzmann transport (10 atoms, 18 bands, 211 irreducible k-points): 19 s on 4 vCPUs (AMD EPYC).", "BoltzTraP2, band interpolation and search for valleys (10 atoms, 18 bands, 211 irreducible k-points): 7 s on 4 vCPUs (AMD EPYC).", "Together these used 19 vCPU-minutes."]}}